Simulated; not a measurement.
{"formula": "MgPd3Au3", "space_group": "P6_3/m", "property": "Bader charges", "method": {"name": "r²SCAN, with Bader's analysis of the density", "program": "our DFT code", "known_error": "In our tests on over 100 crystals, our DFT code's and VASP's mean charges of an element differed by 0.01 e in the median, and by about 0.3 e at most, in perchlorates, where our DFT code's match a calculation with all the electrons."}, "notes": ["A Bader charge is not an oxidation state: in a salt it's usually smaller, and in an alloy it also counts how the atoms share the space.", "Our own script averages the atoms' charges, and gives any maximum of the density on a bond between two like atoms of a non-metal or metalloid to those atoms.", "Electrons between the atoms, as in an electride, count as an atom's unless the density has a maximum there.", "The values leave out spin–orbit coupling."], "structure": {"cell": {"a": 7.472, "c": 4.71}, "sites": [["Mg", "2c", "1/3", "2/3", 0.25], ["Pd", "6h", 0.4732, 0.0931, 0.25], ["Au", "6h", 0.0473, 0.8009, 0.25]], "relaxed_in": "r²SCAN", "starting_structure": "a calculated one from the Alexandria database"}, "values": {"mean_charges_e": {"Mg": 1.62, "Pd": -0.3, "Au": -0.24}, "mean_basin_volumes_Å3": {"Mg": 5.6, "Pd": 17.7, "Au": 18.4}}, "ground_state": {"method": "r²SCAN", "program": "our DFT code", "energy_above_hull_meV_per_atom": 41, "magnetic_order": "none"}, "run_times": {"this_property": ["Our DFT code, r²SCAN single point with Bader charges (14 atoms, 539 k-points): 12 s on 16 vCPUs (Intel Xeon)."]}}